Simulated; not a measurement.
{"formula": "Sc5Mg", "space_group": "Cm", "property": "relaxed structure and formation energy", "method": {"name": "r²SCAN", "program": "dft", "known_error": "On alloys and other crystals with few anions or none in our tests, it missed measured formation enthalpies by 0.05 eV per atom and volumes by 1.5% on average. Its competing phases and elements may have used any of our builds. Put on one zero, their energies agreed within 0.13 meV per atom in nine of ten, but about one magnetic run in fifty ended in another state."}, "notes": ["A learned potential took the relaxation's first steps, and DFT finished it. No distortion of lower symmetry was looked for, except any that an order of spins or orbitals brings, so the crystal may be unstable against one.", "The hull is built from a list of measured and predicted phases of these elements, in the same method. Most of those were relaxed by a learned potential and then loosely by DFT, which in a few left the potential's cell as it was.", "In our tests the cohesive energies of 22 transition metals missed by 0.4 eV per atom on average, and a compound carries its elements' errors in proportion.", "The states at the Fermi level are averaged over about 0.1 eV.", "A label such as Sc1 counts that element's sites, in the structure's order.", "The formation energy is relative to hcp Sc (ferromagnetic in r²SCAN, unlike the real metal; the moments lower that metal by about 40 meV per Sc atom) and hcp Mg.", "r²SCAN can give a metal moments that are too large, or that the real one lacks, and can choose the wrong order."], "caution": "Some of these results are doubtful; see the notes after them.", "structure": {"cell": {"a": 12.002, "b": 3.274, "c": 7.758, "beta": 104.76}, "sites": [["Sc", "2a", 0, 0, 0], ["Sc", "2a", 0.048, 0, 0.6079], ["Sc", "2a", 0.3314, 0, 0.6648], ["Sc", "2a", 0.3833, 0, 0.2751], ["Sc", "2a", 0.6565, 0, 0.3368], ["Mg", "2a", 0.7223, 0, 0.9469]], "relaxed_in": "r²SCAN", "before_relaxation": {"source": "a calculated one from the Alexandria database", "space_group": "Cm", "cell": {"a": 11.856, "b": 3.28, "c": 7.714, "beta": 104.36}, "sites": [["Sc", "2a", 0, 0, 0], ["Sc", "2a", 0.0484, 0, 0.6063], ["Sc", "2a", 0.3311, 0, 0.6647], ["Sc", "2a", 0.3814, 0, 0.2745], ["Sc", "2a", 0.6568, 0, 0.3367], ["Mg", "2a", 0.7204, 0, 0.9438]]}}, "values": {"formation_energy_eV_per_atom": 0.015, "energy_above_hull_meV_per_atom": 29, "cohesive_energy_eV_per_atom": 3.63, "band_gap_eV": 0.0, "states_at_fermi_level_per_eV_per_atom": 0.96, "unenhanced_sommerfeld_coefficient_mJ_per_K2_per_mol_of_atoms": 2.26, "density_g_per_cm3": 2.81, "volume_Å3_per_atom": 24.56, "magnetic_order": "antiferromagnetic", "kind_of_order_is_decided_in_this_method": false, "net_moment_μB_per_formula_unit": 0.0, "dimensions_of_bonding": 3, "is_polar": true, "nearest_neighbours_Å": {"Sc–Sc": 3.19, "Sc–Mg": 3.22}, "neighbours": {"Sc1": "9 Sc at 3.24 to 3.29 Å and 3 Mg (2 at 3.24 and 1 at 3.25 Å) [anticuboctahedron]", "Sc2": "10 Sc at 3.19 to 3.32 Å and 2 Mg at 3.34 Å [anticuboctahedron]", "Sc3": "10 Sc at 3.20 to 3.32 Å and 2 Mg at 3.26 Å [anticuboctahedron]", "Sc4": "10 Sc at 3.19 to 3.31 Å and 2 Mg at 3.22 Å [anticuboctahedron]", "Sc5": "11 Sc at 3.19 to 3.31 Å and 1 Mg at 3.32 Å [anticuboctahedron]", "Mg": "10 Sc at 3.22 to 3.34 Å and 2 Mg at 3.27 Å [anticuboctahedron]"}, "lowest_mixture_of_other_formulas": [{"formula": "Sc", "share_of_atoms": 0.611}, {"formula": "Sc4Mg3", "space_group": "I4/mmm", "share_of_atoms": 0.389, "formation_energy_eV_per_atom": -0.036, "structure_is_from": "Alexandria"}], "energy_above_that_mixture_meV_per_atom": 29}, "notes_on_the_results": {"notes": ["Another structure of this formula, one from the Materials Project in space group Amm2, lies 5 meV per atom above the crystal, which counts as a tie, and has nearly the same volume.", "The magnetic order is undecided, since the lowest states are too close to rank with confidence."]}, "run_times": {"relaxation_and_ground_state": ["The learned potential PET-MAD, first guess at the structure, which DFT may not use (6 atoms): 10 s on 4 vCPUs (AMD EPYC).", "r²SCAN single point, 2 runs (6 atoms): 15 s (375 k-points, light settings) and 27 s (60 k-points, spin-polarised) on 4 vCPUs (AMD EPYC).", "r²SCAN single point, 44 runs (spin-polarised): from 13 s (6 atoms, 375 k-points, light settings) to 3.8 min (24 atoms, 100 k-points, light settings) on 16 vCPUs (AMD EPYC), summing to 26 min.", "r²SCAN relaxation, 2 runs (spin-polarised): 34 s (6 atoms, 288 k-points, 6 steps) and 42 s (12 atoms, 144 k-points, 5 steps) on 16 vCPUs (AMD EPYC).", "r²SCAN single point with band energies (12 atoms, 375 k-points, bands at 236 k-points, spin-polarised): 81 s on 16 vCPUs (AMD EPYC).", "Together these used 7.6 vCPU-hours."]}}